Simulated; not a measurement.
{"formula": "SrMnSb2", "space_group": "P4/nmm", "property": "Bader charges", "method": {"name": "r²SCAN+rVV10, with Bader's analysis of the density", "program": "our DFT code", "known_error": "In our tests on over 100 crystals, our DFT code's and VASP's mean charges of an element differed by 0.01 e in the median, and by about 0.3 e at most, in perchlorates, where our DFT code's match a calculation with all the electrons."}, "notes": ["Sites are numbered by element in the order of the structure's list, and are given only where an element's atoms differ by 0.05 e or more.", "A Bader charge is not an oxidation state: in a salt it's usually smaller, and in an alloy it also counts how the atoms share the space.", "Our own script averages the atoms' charges, and gives any maximum of the density on a bond between two like atoms of a non-metal or metalloid to those atoms.", "Electrons between the atoms, as in an electride, count as an atom's unless the density has a maximum there.", "The values leave out spin–orbit coupling.", "The remaining notes are on the crystal's structure and ground state.", "r²SCAN+rVV10 can give a metal moments that are too large, or that the real one lacks, and can choose the wrong order."], "values": {"mean_charges_e": {"Sr": 1.4, "Mn": 0.62, "Sb": -1.01}, "charges_of_unlike_sites_e": {"Sb1": -0.64, "Sb2": -1.37}, "mean_basin_volumes_Å3": {"Sr": 20.2, "Mn": 16.0, "Sb": 37.7}}, "structure": {"origin_choice": 2, "cell": {"a": 4.391, "c": 11.574}, "sites": [["Sr", "2c", 0.25, 0.25, 0.2735], ["Mn", "2a", 0.75, 0.25, 0], ["Sb", "2b", 0.75, 0.25, 0.5], ["Sb", "2c", 0.25, 0.25, 0.8566]], "relaxed_in": "r²SCAN+rVV10", "starting_structure": "a calculated one from the Materials Project"}, "ground_state": {"method": "r²SCAN+rVV10", "program": "our DFT code", "energy_above_hull_meV_per_atom": 0, "magnetic_order": "antiferromagnetic"}, "run_times": {"this_property": ["Our DFT code, r²SCAN+rVV10 single point with Bader charges (8 atoms, 384 k-points, spin-polarised): 27 s on 16 vCPUs (AMD EPYC)."]}}